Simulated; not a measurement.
{"formula": "SrBiPaO2", "space_group": "I4mm", "property": "orbital make-up of the electronic states", "method": {"name": "r²SCAN, with Löwdin's projections of the states", "program": "our DFT code", "known_error": "In our tests on 61 crystals, our DFT code and VASP agreed within 0.05 eV on a centre and 1 point on a share nine times in ten, but another choice of orbitals often changes a share by 10 to 60% of itself, and typically moves a centre by 0.1 eV, or by 0.3 for an early metal's d and 0.7 for a metal's p."}, "notes": ["Our DFT code projects the states on free atoms' orbitals, made orthogonal by Löwdin's method, and our own script averages over energy, so counts and shares are approximate.", "A shell's centre is the mean energy of the middle 80% of its filled states, over all its element's atoms, and its marks are the means around their 10% and 90% points. Its count includes its share of the bonds, so a formally empty shell has one too.", "What a shell has below the lowest energy that is counted, as in the 2s bands of N, O and F, is left out, so its count can be short.", "Energies are from the valence-band top, and states are counted down to −12 eV, or −17 for Bi 6s. A shell may have gaps between its marks, so its centre is a mean and needn't be a level. Weight in a distant band can pull a mark far out, and the centre too.", "In reality the 5f states of Pa are much changed by spin–orbit coupling and by correlation, which are left out, so their figures are only a rough guide.", "The shares of the highest filled and the lowest empty state are means over any states that are degenerate with them. Those within 0.3 eV can differ, since a flatter band nearby can outweigh that state.", "The rest of the states lies in shells that aren't named, such as most elements' outer s, or in no orbital, as between the atoms. Most metals' empty p shells aren't projected on, so their neighbours' counts and shares take in part of that weight.", "The empty d shell of Sr is projected on for the shares, and not for the counts.", "The d shells of Sr and Pa are wide enough to take in part of the neighbours' states, so their weight in the filled states can be too high.", "These states are calculated without spin–orbit coupling, which would split Bi 6p, and could mix or swap the make-up of the band edges.", "The remaining notes are on the crystal's structure and ground state.", "Few compounds of Pa have been made, so a missing competing phase is likelier than usual.", "Where empty 5f levels set the gap, that in r²SCAN can be far narrower than a hybrid functional's, and we haven't tested it against measurement.", "With spin–orbit coupling a gap in r²SCAN is usually too narrow, so it needn't be nearer the real one than the gap without."], "structure": {"cell": {"a": 3.977, "c": 13.321}, "sites": [["Sr", "2a", 0, 0, 0], ["Bi", "2a", 0, 0, 0.3365], ["Pa", "2a", 0, 0, 0.6889], ["O", "4b", 0, 0.5, 0.1152]], "relaxed_in": "r²SCAN", "starting_structure": "a calculated one from the Alexandria database"}, "values": {"filled_shells": {"Bi 6s": {"electrons_per_atom": 1.7, "centre_eV": -10.64, "lower_mark_eV": -11.1, "upper_mark_eV": -9.2}, "Bi 6p": {"electrons_per_atom": 3.9, "centre_eV": -2.0, "lower_mark_eV": -3.4, "upper_mark_eV": -0.7}, "Pa 6d": {"electrons_per_atom": 1.9, "centre_eV": -5.07, "lower_mark_eV": -8.4, "upper_mark_eV": -1.3}, "Pa 5f": {"electrons_per_atom": 1.6, "centre_eV": -2.9, "lower_mark_eV": -6.1, "upper_mark_eV": -0.3}, "O 2p": {"electrons_per_atom": 4.7, "centre_eV": -5.46, "lower_mark_eV": -6.5, "upper_mark_eV": -4.3}}, "shares_within_0.3_eV_of_the_valence_band_top_percent": {"Pa 5f": 47, "Bi 6p": 38, "Pa 6d": 8, "Sr 4d": 4, "O 2p": 2, "the rest": 2}, "shares_within_0.3_eV_of_the_conduction_band_bottom_percent": {"Pa 5f": 86, "Pa 6d": 5, "Sr 4d": 4, "Bi 6p": 3, "O 2p": 1, "the rest": 2}, "shares_of_the_highest_filled_state_percent": {"Pa 5f": 47, "Bi 6p": 39, "Pa 6d": 6, "Sr 4d": 4, "O 2p": 3, "the rest": 1}, "shares_of_the_lowest_empty_state_percent": {"Pa 5f": 83, "Pa 6d": 12, "Sr 4d": 4, "O 2p": 1, "the rest": 1}}, "ground_state": {"method": "r²SCAN", "program": "our DFT code", "energy_above_hull_meV_per_atom": 0, "magnetic_order": "none"}, "notes_on_the_results": {"notes": ["The remaining notes are on the crystal's structure and ground state.", "Spin–orbit coupling takes the ground state's density of states at the Fermi level from 0.00 to 0.52 per eV per atom."]}, "run_times": {"this_property": ["Our DFT code, r²SCAN single point with density of states, 2 runs (5 atoms, 8×8×8 k-mesh, 15×15×15 k-mesh for the density of states): 69 to 70 s each on 4 vCPUs (Intel Xeon).", "Of these, the runs added for the analysis of the shells (methods run: r²SCAN) used 4.7 vCPU-minutes.", "Of these, the runs added for the analysis of the band edges (methods run: r²SCAN) used 4.6 vCPU-minutes.", "A calculation may also rest on runs that weren't added for it."]}}